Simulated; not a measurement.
{"formula": "Ca2GaBi4", "space_group": "I4/mmm", "property": "optical response and colour of a metal", "method": {"name": "r²SCAN+rVV10", "program": "dft", "known_error": "In our tests on 21 metals, its reflectance near 633 nm missed the measured one by 4 percentage points in the median, but by 19 to 28 in copper, TiN and AuAl₂, and in an earlier test by 38 in VN."}, "notes": ["The spectrum is that of independent particles, without local fields or spin–orbit coupling. The free electrons' damping isn't calculated, but taken as 0.1 eV. The transitions between bands are smeared by 0.1 eV, and their lifetimes, which would smooth peaks and dips, are left out.", "A reflectance is a flat surface's at normal incidence, and the colour is that of its mirror reflection in daylight. They and ε are means over polarisations. The film is free-standing and has that mean ε, and the sunlight is AM1.5G. The sphere is far smaller than the wavelength, and a value for a range is a mean over photon energy.", "The lowest plasmon is taken as the first energy at which ε₁ rises through zero with an ε₂ under 2, or under 5 if that zero is sharp. The strongest peak of energy loss can lie far higher. Over 8 eV ε₁ often grazes zero, so the plasmon can be many eV wide, and another zero could have counted. Its energy hasn't been tested against measurement."], "values": {"unscreened_plasma_energy_of_free_electrons_eV": 6.13, "least_unscreened_plasma_energy_over_polarisations_eV": 2.97, "polarisation_of_plasmon_and_onset": "across c", "lowest_plasmon_eV": 12.38, "interband_onset_eV": null, "reflectance_percent": {"450 nm": 69, "550 nm": 73, "633 nm": 73, "650 nm": 73}, "permittivity_at_633_nm": {"ε1": -14, "ε2": 15}, "interband_ε2": {"0.5 eV": 60, "0.75 eV": 40, "1 eV": 31, "1.25 eV": 23, "1.5 eV": 24, "2 eV": 15, "3 eV": 4.0, "5 eV": 6.2}, "plasmonic_quality_−ε1/ε2_at_633_nm": 0.94, "colour_CIELAB": {"L*": 88, "a*": -1, "b*": 3, "C*": 4}, "sunlight_absorbed_by_an_opaque_piece_percent": 26, "daylight_through_a_10_nm_film_percent": 29, "width_of_hyperbolic_range_eV": 0.0, "absorption_of_a_small_sphere_in_water_um2_per_um3": {"400 to 700 nm": 17, "700 to 1350 nm": 2.7}, "mean_interband_ε2_from_800_to_2500_nm": 33}, "structure": {"cell": {"a": 6.673, "c": 9.61}, "sites": [["Ca", "4c", 0, 0.5, 0], ["Ga", "2a", 0, 0, 0], ["Bi", "8f", 0.25, 0.25, 0.25]], "relaxed_in": "r²SCAN+rVV10", "starting_structure": "a calculated one from the Alexandria database"}, "ground_state": {"method": "r²SCAN+rVV10", "program": "dft", "energy_above_hull_meV_per_atom": 87, "magnetic_order": "none"}, "notes_on_the_results": {"notes": ["The free electrons' plasma energy is 6.13 eV (7.2 across c and 3.0 along c). The plasmon is given for light polarised across c, where the crystal conducts best. With the transitions between bands, the lowest plasmon lies at 12.38 eV, where that polarisation's ε₁ rises through zero and ε₂, with the free electrons' part, is 0.53.", "Up to 8 eV, the mean ε₂ of the transitions between bands has a local peak of 9.0 at 3.6 eV. For light polarised across c, the ε₂ of the transitions between bands is already over 1 at 0.3 eV, the lowest energy that is looked at, so no onset is given. A clear window, in which it stays under 1 just above the plasmon, is looked for only where the plasmon lies under 5 eV.", "At 633 nm, by axis, ε is −19 + 13i across c and −4.4 + 21i along c. Depending on the polarisation, it reflects 80% across c and 59% along c, a contrast of 21 points.", "The absorption of a small sphere of it in water has no strong, clear peak between 0.5 and 5 eV, but rises to 87 μm² per μm³ by 5 eV. The sphere's plasmon needs ε₁ near −3.5 and a small ε₂.", "From 0.56 eV to 1.58 eV, ε₁ is negative for one polarisation and positive for another, and that is the widest of several such stretches. But to count as hyperbolic it has to be larger in size than ε₂ in both, and no such range is 0.05 eV wide. Within that stretch it comes nearest at 0.80 eV, where ε is −105 + 55i across c and 20 + 21i along c."]}, "run_times": {"this_property": ["r²SCAN+rVV10 single point with independent-particle optics (7 atoms, 7×7×7 k-mesh, 117 bands, k·p interpolation between the k-points): 75 s on 4 vCPUs (AMD EPYC)."]}}